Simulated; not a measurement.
{"property": "core-level binding energies and their shifts (XPS)", "surface": "Mo(110), with half a layer of O in threefold hollows (2×1)", "species": "Zr(NMe2)4 (tetrakis(dimethylamido)zirconium), adsorbed whole. Its Zr is bonded to 2 O of the surface; 1 of its N is bonded to 1 Mo of the surface; 1 of its N is bonded to 2 Mo of the surface.", "structure_from": "r²SCAN+rVV10 in our DFT code relaxed it, after a search with a learned potential. It's the lowest structure found in which the adsorbate stays whole, and its reactions, which may lead lower, weren't searched for. In that functional it lies at -3.42 eV from the clean slab and the free adsorbate.", "series": ["Core levels after adsorption of compounds of Zr on Mo(110), with half a layer of O in threefold hollows (2×1), changing the ligands", "Core levels after adsorption of the compounds M(NMe2)4 on Mo(110), with half a layer of O in threefold hollows (2×1), changing the central atom M", "Core levels after adsorption of Zr(NMe2)4 on metals with adsorbed O, changing the metal, with its usual cover of O", "Core levels after adsorption of Zr(NMe2)4 on the metals, nitrides and oxides that meet in selective deposition, changing the surface"], "slab": "The slab was cut from the bulk crystal, with 4 atomic layers. The lowest 2 are held at the bulk's places. Here its cell has 64 Mo, 8 O, Zr, 8 C, 4 N and 24 H in all, on 1.12 nm², which makes 0.89 of the added species per nm². The pattern of O is borrowed from W(110).", "definition": "A binding energy is the energy that takes one electron out of that atom's core shell, with the other electrons relaxed and the nuclei held, as in the main line of an X-ray photoelectron spectrum (XPS). It counts from the Fermi level. For a shift from a gas, the clean face's work function is added. A shift is this line less the other, so that a positive one is a higher binding energy. Its initial-state part is the change in the depth of the shell's Kohn–Sham level without a hole, and its final-state part is the rest, which is negative where the hole is better screened. Satellites, multiplets and vibrations are left out.", "method": "Plane-wave PAW DFT in VASP 6.6.1, in r²SCAN, RPBE and PBEsol, all on that one structure, with a cutoff of 450 eV, real-space projectors, Gaussian smearing of 0.15 eV, a Γ-centred 3×3 mesh, and the Coulomb kernel cut off across the vacuum. The PAW files are Mo_sv, O, Zr_sv, C, N_GW and H. Each energy is the difference of two self-consistent total energies, with and without the hole (ΔSCF). The hole is spherical and has no spin, and the rest of the core is frozen. The runs have no spin. The electron goes to the Fermi level. Our own classical correction, for a charge and its mirror image with the calculated dipole, takes out the repulsion of the hole's periodic images. Charges are Bader's, from critic2, and count the hole's own. They're only a rough guide to a shift, since a hole makes its atom's basin swell, and the border between two atoms of one element moves easily. So a species' gain of Bader electrons overstates what the hole draws from the slab, most of all where its atom is bonded to the surface. A bond here is a distance within about 0.4 Å of the sum of two covalent radii.", "scale": "The calculation gives only differences, so each functional is made to match one measured line of each element, which no shift depends on: Zr 3d5/2 at 178.8 eV from the Fermi level in zirconium (as given by the X-Ray Data Booklet); N 1s at 405.52 eV in NH3 gas (as given by Jana and Herbert, 2023); C 1s at 290.84 eV in CH4 gas (as given by Wang and Chong, 2025); Mo 3d5/2 at 227.9 eV from the Fermi level in molybdenum (as given by the X-Ray Data Booklet); O 1s at 539.9 eV in H2O gas (as given by Ozaki et al., 2016).", "known_errors": "Our lab check was on faces of metals, clean and with atoms or small molecules. r²SCAN missed 19 measured shifts of the substrate's own top atoms by 0.07 eV on average, or 20% of their mean size (RPBE by 0.06 eV and PBEsol by 0.06 eV), and by 0.1 at most, and had the right sign in 15 of the 15 of 0.2 eV or more. It missed 34 binding energies by 0.20 eV on average, or 0.05% (RPBE by 0.26 eV and PBEsol by 0.27 eV), and by 0.7 at most. In a change of those from one species or surface to another it missed by 0.29 eV, or 23% of the changes' mean size. That met our own marks. It had no case like this one, with such a species on this sort of substrate, so these values' errors may be larger. A transition metal's own line in a compound is less sure: r²SCAN missed 6 measured shifts of Ti, Cr, Fe and Co between gases by 0.45 eV on average, or 18% (HSE06 by 0.30 eV). The scale of Zr is set in a metallic crystal, and carries over to other materials less well. On such scales r²SCAN's binding energies of gases were off from measurements by -0.1 to +0.1 eV for Sn, -1.2 to -0.3 eV for Ti, -1.1 to -0.3 eV for Cr, +0.3 to +0.4 eV for Fe and +0.2 to +0.9 eV for Co (at most 0.3%), and no other element was tested. A distance between such a line and another element's has that error too, and shifts between like compounds should be surer. On the molecules by which we chose the PAW files, r²SCAN's shifts differed on average from those of all-electron PySCF, whose whole core relaxes, by 0.05 eV for Zr (2%; 4 molecules; 0.05 eV in the final-state part alone), 0.04 eV for N (1%; 8 molecules; 0.02 eV in the final-state part alone), 0.05 eV for C (1%; 10 molecules; 0.03 eV in the final-state part alone), 0.17 eV for Mo (3%; 4 molecules; 0.04 eV in the final-state part alone) and 0.03 eV for O (2%; 8 molecules; 0.05 eV in the final-state part alone). In tests on Al, Cu or Ru, a line moved by 0.02 eV on average and 0.07 at most with the holes twice as far apart, at the same coverage (6 holes, in PBEsol); by 0.01 eV on average and 0.02 at most with a finer k-mesh (6 holes, in PBEsol); by 0.04 eV on average and 0.14 at most with a cutoff of 600 eV and exact projectors (6 holes, in r²SCAN). At the top of a tall species the holes' distance moved one by 0.11 eV. No thicker slab of a metal was tested. No shift of a surface species from a free molecule was checked against measurements, and such a one also has the error of the face's vacuum level. The lines are for this coverage, and include the field of the species in the other cells. In three PBEsol tests outside metals, a quarter of the coverage moved a line by 0.14 to 0.37 eV, or 14 to 27% of the species' change to the vacuum level. A line also depends on its structure: bonds 0.02 Å shorter moved one molecule's Hf 4f by 0.22 eV.", "doubts_on_the_structure": ["It counts as whole, but has 1 Zr–N bond stretched by over 18%, and so has gone part of the way to a reaction."], "substrate": {"about": "Its own lines are of a hole in a supercell of 64 atoms of the bulk crystal, at the slab's calculated lattice. The scales' crystals have lattices of their own, so even a pure metal's line can differ a little from the one that sets its scale.", "binding_energy_eV": {"Mo 3d5/2": {"r²SCAN": 227.9, "RPBE": 227.9, "PBEsol": 227.9}}, "clean_face's_work_function_eV": {"r²SCAN": 5.09, "RPBE": 4.9, "PBEsol": 5.16}, "work_function_with_the_species_in_r²SCAN_eV": 3.57}, "lines": [{"line": "Zr 3d5/2", "atom": "Zr1", "which_is": "Zr in Zr(NMe2)4, bonded to 4 N, and to 2 O of the surface", "atoms_like_it_with_itself": 1, "bond_lengths_ang": {"N": [2.07, 2.07, 2.28, 2.51], "surface O": [2.21, 2.26]}, "height_over_the_clean_face's_outermost_heavy_atom_ang": 1.9, "binding_energy_eV": {"r²SCAN": 180.82, "RPBE": 180.65, "PBEsol": 180.5}, "shifts": [{"from": "free Zr(NMe2)4's Zr bonded to 4 N", "eV": {"r²SCAN": 0.7, "RPBE": 0.52, "PBEsol": 0.73}, "initial-state_part_in_r²SCAN_eV": 2.74, "final-state_part_in_r²SCAN_eV": -2.04}], "in_r²SCAN": {"bader_charge_without_and_with_the_hole_e": [2.44, 2.22], "species'_gain_of_bader_electrons_with_the_hole": 0.89, "correction_for_the_hole's_images_already_included_eV": -0.01}}, {"line": "N 1s", "atom": "N2", "which_is": "N in Zr(NMe2)4, bonded to 2 C and Zr, and to 2 Mo of the surface", "atoms_like_it_with_itself": 1, "bond_lengths_ang": {"C": [1.48, 1.49], "Zr": [2.51], "surface Mo": [2.34, 2.45]}, "height_over_the_clean_face's_outermost_heavy_atom_ang": 1.0, "binding_energy_eV": {"r²SCAN": 398.45, "RPBE": 398.5, "PBEsol": 398.66}, "shifts": [{"from": "free Zr(NMe2)4's N bonded to 2 C and Zr", "eV": {"r²SCAN": 0.71, "RPBE": 0.61, "PBEsol": 0.8}, "initial-state_part_in_r²SCAN_eV": 2.99, "final-state_part_in_r²SCAN_eV": -2.28}], "in_r²SCAN": {"bader_charge_without_and_with_the_hole_e": [-1.24, -1.2], "species'_gain_of_bader_electrons_with_the_hole": 0.53, "correction_for_the_hole's_images_already_included_eV": -0.02}}, {"line": "C 1s", "atom": "C3", "which_is": "C in Zr(NMe2)4, bonded to 3 H and N", "atoms_like_it_with_itself": 8, "bond_lengths_ang": {"H": [1.09, 1.1, 1.1], "N": [1.48]}, "height_over_the_clean_face's_outermost_heavy_atom_ang": 1.9, "binding_energy_eV": {"r²SCAN": 285.27, "RPBE": 285.26, "PBEsol": 285.2}, "shifts": [{"from": "free Zr(NMe2)4's C bonded to 3 H and N (the mean of 8 such atoms, at 290.89 eV in r²SCAN, which lie from 290.81 to 290.98)", "eV": {"r²SCAN": -0.53, "RPBE": -0.65, "PBEsol": -0.51}, "initial-state_part_in_r²SCAN_eV": 1.45, "final-state_part_in_r²SCAN_eV": -1.98}], "in_r²SCAN": {"bader_charge_without_and_with_the_hole_e": [0.28, -0.82], "species'_gain_of_bader_electrons_with_the_hole": 0.42, "range_of_the_like_atoms'_initial-state_shifts_from_this_one_eV": [-0.19, 0.36], "correction_for_the_hole's_images_already_included_eV": -0.05}}, {"line": "N 1s", "atom": "N4", "which_is": "N in Zr(NMe2)4, bonded to 2 C and Zr, and to Mo of the surface", "atoms_like_it_with_itself": 1, "bond_lengths_ang": {"C": [1.47, 1.48], "Zr": [2.28], "surface Mo": [2.29]}, "height_over_the_clean_face's_outermost_heavy_atom_ang": 1.3, "binding_energy_eV": {"r²SCAN": 398.14, "RPBE": 398.2, "PBEsol": 398.33}, "shifts": [{"from": "free Zr(NMe2)4's N bonded to 2 C and Zr", "eV": {"r²SCAN": 0.39, "RPBE": 0.31, "PBEsol": 0.47}, "initial-state_part_in_r²SCAN_eV": 2.49, "final-state_part_in_r²SCAN_eV": -2.1}], "in_r²SCAN": {"bader_charge_without_and_with_the_hole_e": [-1.25, -1.2], "species'_gain_of_bader_electrons_with_the_hole": 0.49, "correction_for_the_hole's_images_already_included_eV": -0.03}}, {"line": "N 1s", "atom": "N5", "which_is": "N in Zr(NMe2)4, bonded to 2 C and Zr", "atoms_like_it_with_itself": 2, "bond_lengths_ang": {"C": [1.45, 1.45], "Zr": [2.07]}, "height_over_the_clean_face's_outermost_heavy_atom_ang": 3.0, "doubt": "With a hole in every cell the work function is under 2 eV, so the species probably draws too many electrons. In one such test, putting the holes twice as far apart cut those by 30%, and the line by 0.11 eV.", "binding_energy_eV": {"r²SCAN": 397.99, "RPBE": 398.03, "PBEsol": 398.15}, "shifts": [{"from": "free Zr(NMe2)4's N bonded to 2 C and Zr", "eV": {"r²SCAN": 0.24, "RPBE": 0.14, "PBEsol": 0.29}, "initial-state_part_in_r²SCAN_eV": 1.68, "final-state_part_in_r²SCAN_eV": -1.44}], "in_r²SCAN": {"bader_charge_without_and_with_the_hole_e": [-1.29, -1.2], "species'_gain_of_bader_electrons_with_the_hole": 0.5, "range_of_the_like_atoms'_initial-state_shifts_from_this_one_eV": [0.0, 0.1], "correction_for_the_hole's_images_already_included_eV": -0.14}}, {"line": "Mo 3d5/2", "atom": "Mo6", "which_is": "surface Mo bonded to O and 10 Mo, and to N of the species", "atoms_like_it_with_itself": 2, "bond_lengths_ang": {"O": [2.08], "Mo": "2.51 to 3.25", "species N": [2.34]}, "height_over_the_clean_face's_outermost_heavy_atom_ang": -1.1, "binding_energy_eV": {"r²SCAN": 228.19, "RPBE": 228.13, "PBEsol": 228.13}, "shifts": [{"from": "the substrate's own line", "eV": {"r²SCAN": 0.29, "RPBE": 0.24, "PBEsol": 0.24}, "initial-state_part_in_r²SCAN_eV": 0.41, "final-state_part_in_r²SCAN_eV": -0.12}], "in_r²SCAN": {"bader_charge_without_and_with_the_hole_e": [0.58, 0.14], "correction_for_the_hole's_images_already_included_eV": 0.0}}, {"line": "O 1s", "atom": "O7", "which_is": "surface O bonded to 3 Mo, and to Zr of the species", "atoms_like_it_with_itself": 2, "bond_lengths_ang": {"Mo": [2.05, 2.06, 2.21], "species Zr": [2.21]}, "height_over_the_clean_face's_outermost_heavy_atom_ang": 0.1, "binding_energy_eV": {"r²SCAN": 530.69, "RPBE": 530.71, "PBEsol": 530.95}, "in_r²SCAN": {"bader_charge_without_and_with_the_hole_e": [-1.21, -0.81], "correction_for_the_hole's_images_already_included_eV": 0.0}}, {"line": "Mo 3d5/2", "atom": "Mo8", "which_is": "surface Mo bonded to 2 O and 10 Mo, and to N of the species", "atoms_like_it_with_itself": 1, "bond_lengths_ang": {"O": [2.06, 2.15], "Mo": "2.51 to 3.24", "species N": [2.45]}, "height_over_the_clean_face's_outermost_heavy_atom_ang": -1.1, "binding_energy_eV": {"r²SCAN": 228.37, "RPBE": 228.33, "PBEsol": 228.34}, "shifts": [{"from": "the substrate's own line", "eV": {"r²SCAN": 0.48, "RPBE": 0.44, "PBEsol": 0.44}, "initial-state_part_in_r²SCAN_eV": 0.52, "final-state_part_in_r²SCAN_eV": -0.04}], "in_r²SCAN": {"bader_charge_without_and_with_the_hole_e": [0.63, 0.17], "correction_for_the_hole's_images_already_included_eV": 0.0}}], "agreement_of_the_functionals": {"shifts_whose_sign_they_agree_on": 7, "shifts_whose_sign_they_disagree_on": 0, "their_mean_span": "0.13 eV, or 28% of the shifts' mean size"}, "clean_face's_top_atoms'_binding_energies_in_r²SCAN_eV": ["O bonded to 3 Mo, 0.0 Å deep: 530.12", "Mo bonded to 2 O and 10 Mo, 1.1 Å deep: 228.29", "Mo bonded to O and 10 Mo, 1.2 Å deep: 228.05", "Mo bonded to 14 Mo, 3.4 Å deep: 228.01"], "structure": {"about": "In Å, with z along the outward normal. The atoms with lines are numbered, and the rest of the species and the slab's nearest atoms follow.", "cell_ang": [[10.891, 0.0, 0.0], [-3.63, 10.268, 0.0], [0.0, 0.0, 24.0]], "atoms": ["Zr1 0.00 0.00 0.00", "N2 2.30 0.47 -0.90", "C3 -2.88 1.16 0.04", "N4 -2.22 -0.03 -0.54", "N5 0.21 -1.68 1.18", "Mo6 3.48 0.34 -2.92", "O7 -0.37 1.33 -1.73", "Mo8 0.97 0.34 -2.95", "C -0.14 -3.05 0.87", "C 0.94 -1.64 2.44", "H 0.74 -3.70 0.86", "H -0.86 -3.46 1.60", "H -0.60 -3.13 -0.12", "H 0.33 -2.01 3.28", "H 1.26 -0.63 2.68", "H 1.84 -2.27 2.38", "C 2.60 1.75 -0.23", "C 2.99 -0.58 -0.11", "H 3.66 1.98 -0.25", "H 2.05 2.58 -0.71", "H 2.26 1.73 0.82", "H 2.69 -1.58 -0.42", "H 2.75 -0.47 0.96", "H 4.08 -0.49 -0.19", "C -2.86 -1.20 0.08", "H -2.64 -1.23 1.16", "H -2.49 -2.13 -0.36", "H -3.94 -1.19 -0.04", "H -2.82 1.14 1.13", "H -2.41 2.08 -0.31", "H -3.94 1.19 -0.24", "C -0.63 1.22 2.82", "N -0.20 1.46 1.45", "C -0.15 2.89 1.20", "H -0.82 0.17 3.01", "H 0.13 1.57 3.55", "H -1.55 1.78 3.04", "H 0.05 3.10 0.15", "H -1.11 3.36 1.44", "H 0.62 3.38 1.80", "Mo 0.01 2.88 -3.02", "O 5.00 1.24 -1.83", "O 0.34 -1.35 -1.78", "O 5.80 -1.37 -1.88", "Mo -1.99 0.29 -2.80", "Mo 2.62 3.02 -3.09", "O 4.08 3.81 -1.88", "O -1.40 3.80 -1.87", "Mo 4.37 -2.17 -3.08", "O 8.56 6.36 -1.86", "Mo 1.81 1.61 -5.23", "Mo 1.77 -2.28 -3.00", "Mo -0.03 -0.94 -5.18", "Mo 2.69 -0.94 -5.24", "Mo 4.54 1.61 -5.19", "Mo 6.35 0.27 -3.00", "O -4.16 -3.92 -1.86", "Mo -3.66 -2.30 -3.00", "Mo 8.06 2.96 -3.07", "Mo -1.06 -2.17 -3.08", "Mo -0.90 1.61 -5.17", "Mo 5.46 2.84 -3.00", "Mo 5.42 -0.94 -5.19", "Mo 7.14 5.52 -3.05"]}, "run_times": ["the ground state of a slab in VASP, in PBEsol and then RPBE and then r²SCAN (109 atoms): 4,651 s on 16 vCPUs (Intel Xeon).", "a core hole of a slab in VASP, in PBEsol and then RPBE and then r²SCAN, 8 runs (109 atoms): 3,287 to 5,714 s each on 16 vCPUs (AMD EPYC, Intel Xeon)."]}